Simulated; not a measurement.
{"molecule": "SiF3(NiPr2)", "what": "The cross section and rate for the ionisation of (diisopropylamino)trifluorosilane by electrons, with its polarisability, in the gas", "formula": "C6H14F3NSi", "ligands": {"NiPr2": "diisopropylamido"}, "about": "Each species is calculated as one molecule in vacuum, in its lowest form found. Molecules are chosen to fill series, and some have never been made.", "series": ["The ions of Si(NiPr2)X3, in the gas", "The ions of SiF3X, in the gas", "The ions of SiFₙ(NiPr2), in the gas"], "method": {"structure": "The lowest form found of the neutral, a singlet, from starts that the learned potential OrbMol-v2 proposed. It was relaxed in ωB97X-D3(BJ), in PySCF.", "cross_section": "The binary-encounter-Bethe (BEB) model of Kim and Rudd (Phys. Rev. A 50, 3954), a formula with no fitted constant, on the binding and kinetic energies of Hartree–Fock orbitals from PySCF 2.15.1. Those are in def2-TZVP. The level with the largest share (99%) of the orbital that ωB97X-D3(BJ)'s ion lacks is moved to ωB97M-V's vertical ionisation energy, as is any that lies above that, and the others keep Hartree–Fock's energies, which are often too deep. The rates depend strongly on those levels, so they're rougher than the peak. It's the total over all the ions that a collision gives, but leaves out excitation followed by autoionisation. Orbitals of like energies are listed together. Atoms beyond Ne have that basis uncontracted, and SBKJC core potentials, after Huo and Kim (Chem. Phys. Lett. 319, 576). Ionisation from those cores is left out.", "on_G₀W₀'s_levels": "The same sum, on ωB97X-D3(BJ)'s orbitals in that basis, with their binding energies from PySCF's G₀W₀ (density-fitted, by analytic continuation), and with no level moved. Each estimates a band of the photoelectron spectrum, without spin–orbit coupling, though beyond about 20 eV a real band often breaks up into satellites. Levels that DFT puts deeper than 40 eV only keep DFT's energies, and are marked so. A level's make-up is Löwdin's, in the free atoms' orbitals.", "dipole_and_polarisability": "ωB97M-V without its VV10 term, in PySCF, with all electrons in x2c-TZVPPall and diffuse functions. The polarisability is the electronic part alone, from the dipole in small static fields."}, "checks_against_measurements": ["On 13 measured peak cross sections of main-group molecules (etchants, CO2 and halides of Si, Ga, Ge and Sn), BEB on Hartree–Fock's levels is off by a mean of 1.54 Å² (20.6%), and it misses the limits that were set beforehand (20% in values, 50% in their differences, and 85% of those with the right sign). Its mean signed error is -9.8%, and its largest is 3.71 Å². Its differences between related molecules are 38% off, and 10 of the 11 that are clearly not zero have the right sign. On those 13, BEB on G₀W₀'s levels is off by 22.7%, and misses the limits too. On 7 more (alcohols, oxides of nitrogen and C2H2), which are too few to judge, the two are off by 12.5% and 20.6%, or 16.1% and 19.5% with a rough value for SiMe4.", "The rates, and the cross sections away from the peak, aren't checked.", "On 240 measured photoelectron bands up to 20 eV, of 50 small closed-shell molecules with no metal (matched in order), G₀W₀ is off by a mean of 0.24 eV (1.6%) and at most 1.0 eV, which passes the limit of 3% that was set beforehand. On 58 measured first bands of closed shells, many with heavy atoms, G₀W₀ is off by a mean of 0.15 eV (1.3%) and at most 0.5 eV, which passes the limit of 3% that was set beforehand. Radicals' aren't checked.", "On 16 measured polarisabilities (of hydrides, halides, three metallocenes and OsO4), ωB97M-V is off by a mean of 0.31 Å³ (3.6%), which passes the limit of 6% that was set beforehand, as do its trends. It had no case like this one, so this counts as unchecked."], "vertical_ionisation_energy_eV": {"ωB97M-V": 9.0, "PBE0-D3(BJ)": 8.81, "r²SCAN-D4": 8.65, "B2GP-PLYP-D3(BJ)": 8.99}, "Hartree–Fock_orbitals_[binding_eV,kinetic_eV,electrons]": [[10.4, 46.4, 2, "moved to the ionisation energy"], [12.8, 35.2, 2], [13.2, 34.2, 4], [14.0, 32.4, 4], [14.8, 28.0, 2], [14.8, 30.6, 4], [15.5, 28.5, 2], [16.3, 29.1, 4], [16.6, 33.2, 2], [17.2, 48.3, 2], [17.4, 87.1, 2], [17.8, 81.7, 2], [18.0, 69.3, 2], [18.2, 51.9, 2], [18.6, 77.9, 4], [19.2, 58.1, 2], [20.0, 76.1, 4], [21.0, 50.1, 2], [22.2, 54.5, 2], [22.8, 37.4, 2], [25.6, 34.9, 4], [27.4, 39.4, 2], [29.2, 36.3, 2], [33.4, 44.5, 2], [43.3, 104.7, 4], [44.1, 97.9, 2], [305.9, 435.9, 12], [423.2, 601.8, 2], [715.6, 1013.3, 6]], "BEB_cross_section_Å²": {"10 eV": 0.133, "12 eV": 0.407, "15 eV": 1.29, "20 eV": 4.99, "30 eV": 12.1, "50 eV": 19.0, "70 eV": 21.1, "100 eV": 21.3, "200 eV": 17.8, "500 eV": 10.9, "1000 eV": 6.7}, "its_peak": {"eV": 87, "Å²": 21.4}, "BEB_rate_coefficient_for_Maxwellian_electrons_m³_per_s": {"kT = 2 eV": {"value": 2.7e-16, "with_the_methods'_highest_and_lowest_ionisation_energies": [2.7e-16, 3.2e-16]}, "kT = 3 eV": {"value": 2.4e-15, "with_the_methods'_highest_and_lowest_ionisation_energies": [2.4e-15, 2.6e-15]}, "kT = 5 eV": {"value": 1.9e-14, "with_the_methods'_highest_and_lowest_ionisation_energies": [1.9e-14, 1.9e-14]}, "kT = 10 eV": {"value": 1.2e-13, "with_the_methods'_highest_and_lowest_ionisation_energies": [1.2e-13, 1.2e-13]}}, "on_G₀W₀'s_levels": {"G₀W₀_levels_[binding_eV,kinetic_eV,electrons,make-up]": [[9.3, 48.6, 2, "66% N 2p, 20% C 2p"], [12.0, 37.0, 2, "48% C 2p, 35% H 1s"], [12.4, 34.7, 4, "63% C 2p, 31% H 1s"], [13.2, 33.5, 4, "56% C 2p, 31% H 1s"], [13.8, 35.8, 2, "47% C 2p, 30% H 1s"], [14.0, 30.8, 4, "57% C 2p, 36% H 1s"], [14.7, 44.5, 2, "53% C 2p, 25% F 2p"], [15.0, 75.6, 2, "76% F 2p"], [15.2, 62.5, 2, "55% F 2p, 26% C 2p"], [15.3, 73.9, 2, "75% F 2p"], [15.4, 33.2, 2, "58% C 2p, 24% H 1s"], [15.5, 48.6, 4, "38% C 2p, 34% F 2p"], [16.2, 58.1, 2, "55% F 2p, 28% C 2p"], [16.3, 76.2, 4, "88% F 2p"], [16.7, 47.2, 2, "36% C 2p, 33% F 2p"], [17.6, 48.1, 2, "35% C 2p, 34% F 2p"], [17.6, 60.9, 2, "58% F 2p"], [17.8, 75.7, 2, "86% F 2p"], [18.9, 56.8, 2, "47% F 2p"], [19.9, 47.1, 2, "27% F 2p"], [20.4, 36.3, 2, "27% C 2s, 25% H 1s"], [22.7, 35.8, 4, "48% C 2s, 33% H 1s"], [23.9, 40.4, 2, "39% C 2s, 21% H 1s"], [25.4, 37.2, 2, "61% C 2s, 20% H 1s"], [28.4, 45.0, 2, "39% N 2s, 30% C 2s"], [37.3, 105.6, 4, "88% F 2s"], [38.1, 96.7, 2, "81% F 2s"], [280.0, 435.5, 12, "99% C 1s", "DFT's"], [392.1, 601.3, 2, "100% N 1s", "DFT's"], [673.8, 1012.8, 6, "100% F 1s", "DFT's"]], "BEB_cross_section_Å²": {"10 eV": 0.0812, "12 eV": 0.331, "15 eV": 1.74, "20 eV": 6.44, "30 eV": 14.5, "50 eV": 21.8, "70 eV": 23.9, "100 eV": 24.0, "200 eV": 19.9, "500 eV": 12.1, "1000 eV": 7.42}, "its_peak": {"eV": 84, "Å²": 24.2}, "BEB_rate_coefficient_for_Maxwellian_electrons_m³_per_s": {"kT = 2 eV": 3e-16, "kT = 3 eV": 2.9e-15, "kT = 5 eV": 2.3e-14, "kT = 10 eV": 1.4e-13}, "agreement": "Its first level, at 9.31 eV, is 3% above ωB97M-V's vertical ionisation energy. Its peak is 13% above that on Hartree–Fock's levels, and its rate at kT = 3 eV is 21% above theirs."}, "in_ωB97M-V": {"dipole_moment_D": 3.24, "mean_polarisability_Å³": 15.3}, "atoms_in_ωB97X-D3(BJ)_Å": "Si 0.000 0.000 0.000; F -0.244 -0.188 -1.555; F -1.431 -0.206 0.660; F 0.375 1.517 0.266; C 2.614 -2.789 -0.510; C 1.223 -2.412 0.001; C 0.671 -3.435 0.997; N 1.194 -1.039 0.544; C 2.042 -0.745 1.716; C 3.178 0.215 1.359; C 1.213 -0.240 2.899; H 2.963 -2.059 -1.256; H 3.350 -2.825 0.309; H 2.593 -3.785 -0.979; H 0.551 -2.410 -0.873; H 1.303 -3.508 1.897; H -0.346 -3.158 1.315; H 0.630 -4.437 0.540; H 2.493 -1.702 2.019; H 3.846 0.366 2.222; H 3.774 -0.182 0.524; H 2.780 1.197 1.058; H 0.417 -0.958 3.153; H 1.849 -0.096 3.786; H 0.742 0.730 2.673", "run_times": ["ωB97X-D3(BJ) relaxations of a neutral species, with its vibrations, and its single points in four functionals and with spin–orbit coupling, and its ions at that structure, its Hartree–Fock orbitals and its dipole in small fields, in PySCF (25 atoms): 1,098 s on 16 vCPUs (AMD EPYC).", "ωB97X-D3(BJ) single points of a neutral and its cation, with the neutral's Hartree–Fock orbitals and G0W0 levels, in PySCF (25 atoms): 196 s on 16 vCPUs (AMD EPYC)."]}